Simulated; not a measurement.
{"material": "amorphous Al₀.₇Zr₀.₃O₁.₂N₀.₃ on Ge", "family": "amorphous insulators on silicon, germanium and other cubic channels", "design": {"channel": "Ge", "host": "Al", "guest": "Zr", "share": 0.3, "nitrogen": 0.2}, "what": "one cell of amorphous Al₀.₇Zr₀.₃O₁.₂N₀.₃", "formula": "Al32Zr14N14O55", "method": "Quenched from the melt with the learned potential PET-MAD, which also gave the vibrations, and relaxed with its cell in r²SCAN (our DFT code). The gap with vibrations is from one snapshot, so its difference from the gap at rest is noisy. A gap is at Γ. It passes over one filled level for every 20 anions, and up to as many empty ones that are spread over fewer than ten atoms. The optical permittivity is from r²SCAN in VASP.", "check_against_measurements": {"summary": "This method failed its check, against internal photoemission from one group on 12 channels and photoemission from seven groups on silicon. Between channels, a change in the insulator's conduction edge over the channel's valence edge was 0.68 eV off (root mean square), where 0.5 was allowed and predicting no change gives 0.70. A change of insulator was 0.69 eV off for electrons, against 0.64, and 0.87 for holes, against 0.92. Without silica, both were about twice as far off as predicting no change. Against internal photoemission, the conduction edges of insulators other than silica lay 0.5 eV too low on silicon, on average, and 0.5 eV too high on germanium. Barriers for holes were 0.7 eV too high on average, and Al₂O₃'s and HfO₂'s on silicon 0.9 to 2.3 eV too high. Nine of the alloy channels weren't compared, SiGe among them. The channel's gap, which the barrier for electrons subtracts, is unchecked, as are the density, the permittivity and the bonds.", "properties": {}}, "caveats": ["By our own rule, a cell is partly crystallised if its cations' strongest Bragg peak is over half a perfect crystal's. Glassy ones have 0.15 to 0.4 of it, and some lie between.", "The hybrid's gaps of these glasses can miss those of real films by about 2 eV either way. Silica's is 9.9 eV against a measured 8.9 (Afanas'ev and Stesmans, 2000)."], "quench_ps": 13.8, "partly_crystallised": false, "density_g_cm3": 3.799, "optical_permittivity_zz": 3.702, "gap_ev": {"r2scan": 3.792, "hse06": 4.714, "dielectric_dependent_pbe0": 5.634, "dielectric_dependent_pbe0_with_vibrations": 5.455}, "cations": {"Al": {"anions_around": 4.281, "median_bond_angstrom": 1.82}, "Zr": {"anions_around": 6.357, "median_bond_angstrom": 2.173}}, "largest_force_left_ev_angstrom": 0.018, "structure_from_learned_potential": {"lattice_angstrom": [[11.204, 0.0, 0.0], [0.0, 11.204, 0.0], [0.0, 0.0, 11.204]], "sites_fractional": [["O", 0.0435, 0.5787, 0.3383], ["O", 0.7198, 0.3149, 0.225], ["O", 0.8087, 0.1045, 0.8188], ["O", 0.9305, 0.7757, 0.0467], ["Al", 0.9439, 0.4535, 0.33], ["O", 0.7202, 0.8519, 0.6713], ["O", 0.5856, 0.2668, 0.8418], ["Al", 0.7821, 0.8131, 0.1038], ["Zr", 0.8515, 0.379, 0.0903], ["Al", 0.9573, 0.1106, 0.7373], ["N", 0.4501, 0.9702, 0.7608], ["Al", 0.9508, 0.6544, 0.9383], ["Al", 0.2923, 0.8247, 0.0445], ["O", 0.3753, 0.2879, 0.7029], ["Al", 0.6215, 0.1111, 0.5024], ["O", 0.0749, 0.9631, 0.1983], ["Al", 0.1934, 0.285, 0.4037], ["Zr", 0.5117, 0.8779, 0.9211], ["Al", 0.4167, 0.2862, 0.8595], ["Al", 0.5514, 0.8654, 0.6781], ["O", 0.4848, 0.0304, 0.4754], ["N", 0.9624, 0.738, 0.5654], ["O", 0.7583, 0.3419, 0.6881], ["O", 0.5103, 0.5735, 0.1099], ["Al", 0.3221, 0.1485, 0.0329], ["Al", 0.8396, 0.9695, 0.3413], ["O", 0.4606, 0.4296, 0.4823], ["N", 0.841, 0.7538, 0.35], ["O", 0.4474, 0.4543, 0.9118], ["N", 0.0826, 0.6549, 0.8287], ["O", 0.0242, 0.5014, 0.6681], ["Al", 0.7706, 0.2743, 0.3652], ["O", 0.6648, 0.0929, 0.651], ["Zr", 0.5959, 0.2372, 0.1111], ["Zr", 0.2835, 0.0405, 0.7283], ["O", 0.1152, 0.1643, 0.3317], ["Zr", 0.779, 0.0426, 0.9912], ["Al", 0.3329, 0.062, 0.4355], ["N", 0.556, 0.7491, 0.7927], ["O", 0.9766, 0.2676, 0.7754], ["O", 0.7062, 0.8686, 0.9729], ["N", 0.7198, 0.9715, 0.4586], ["O", 0.9001, 0.1542, 0.5856], ["O", 0.1893, 0.8742, 0.7152], ["Al", 0.6061, 0.4285, 0.8506], ["Zr", 0.1122, 0.2473, 0.8975], ["O", 0.9375, 0.9603, 0.6793], ["O", 0.805, 0.9474, 0.1836], ["N", 0.4559, 0.8152, 0.0813], ["N", 0.5578, 0.8427, 0.2817], ["Zr", 0.4766, 0.976, 0.1895], ["Zr", 0.9384, 0.3486, 0.614], ["Al", 0.7559, 0.6279, 0.2835], ["Zr", 0.4302, 0.6141, 0.8134], ["O", 0.1088, 0.0926, 0.787], ["Zr", 0.226, 0.5758, 0.2648], ["O", 0.8596, 0.6934, 0.8137], ["O", 0.6618, 0.577, 0.8867], ["O", 0.7054, 0.6802, 0.1386], ["O", 0.7468, 0.6063, 0.634], ["Al", 0.1555, 0.5182, 0.7659], ["Al", 0.6514, 0.5649, 0.0425], ["O", 0.3031, 0.1652, 0.8757], ["Al", 0.406, 0.4234, 0.6342], ["O", 0.3993, 0.6325, 0.3077], ["O", 0.2725, 0.5003, 0.1205], ["N", 0.5471, 0.481, 0.6984], ["O", 0.3136, 0.9713, 0.3092], ["O", 0.0793, 0.2739, 0.5154], ["N", 0.8522, 0.3928, 0.4538], ["O", 0.7659, 0.2067, 0.0414], ["O", 0.223, 0.4289, 0.3605], ["O", 0.9827, 0.274, 0.021], ["Al", 0.9919, 0.7124, 0.4039], ["Al", 0.7895, 0.9884, 0.6186], ["Al", 0.4987, 0.5201, 0.3567], ["Al", 0.7078, 0.6854, 0.7747], ["N", 0.3332, 0.7435, 0.8982], ["O", 0.3009, 0.5387, 0.6947], ["Al", 0.184, 0.7809, 0.8421], ["Zr", 0.6596, 0.4468, 0.5545], ["O", 0.1828, 0.3981, 0.8583], ["Al", 0.4134, 0.4378, 0.0899], ["O", 0.842, 0.5142, 0.2264], ["Al", 0.5664, 0.9012, 0.4262], ["O", 0.1489, 0.8663, 0.9715], ["O", 0.8685, 0.1432, 0.3348], ["O", 0.9568, 0.0371, 0.0195], ["Al", 0.4941, 0.7133, 0.1987], ["Zr", 0.0298, 0.162, 0.1684], ["O", 0.5474, 0.7953, 0.5372], ["Al", 0.028, 0.903, 0.0608], ["O", 0.5149, 0.1521, 0.2572], ["N", 0.4253, 0.275, 0.0391], ["Zr", 0.0692, 0.8886, 0.5715], ["O", 0.5857, 0.0533, 0.0487], ["O", 0.3387, 0.9953, 0.0564], ["O", 0.2321, 0.0316, 0.5512], ["O", 0.9787, 0.3338, 0.2328], ["Al", 0.1845, 0.8832, 0.2787], ["O", 0.1779, 0.1848, 0.0763], ["O", 0.1267, 0.8022, 0.4013], ["O", 0.9784, 0.9818, 0.4381], ["Al", 0.4825, 0.2781, 0.364], ["Al", 0.9925, 0.1439, 0.4463], ["Al", 0.966, 0.6506, 0.7016], ["O", 0.4789, 0.3953, 0.2526], ["O", 0.6656, 0.4084, 0.0209], ["O", 0.3395, 0.2189, 0.4159], ["Zr", 0.738, 0.7365, 0.5092], ["O", 0.2243, 0.7649, 0.18], ["N", 0.6474, 0.5826, 0.4016], ["N", 0.6278, 0.2631, 0.4532], ["O", 0.896, 0.522, 0.9949], ["Al", 0.7018, 0.2072, 0.7524]]}, "structure_after_r2scan": {"lattice_angstrom": [[11.066, -0.21, 0.354], [-0.21, 11.065, -0.323], [0.354, -0.323, 11.508]], "sites_fractional": [["O", 0.0502, 0.5804, 0.3458], ["O", 0.7351, 0.3075, 0.2381], ["O", 0.808, 0.1104, 0.8231], ["O", 0.9206, 0.7784, 0.0436], ["Al", 0.9433, 0.4578, 0.3358], ["O", 0.7236, 0.8639, 0.6636], ["O", 0.5846, 0.2719, 0.8353], ["Al", 0.7703, 0.8162, 0.1033], ["Zr", 0.847, 0.3817, 0.1031], ["Al", 0.9596, 0.1185, 0.7372], ["N", 0.4481, 0.9679, 0.7669], ["Al", 0.9373, 0.6576, 0.9333], ["Al", 0.2879, 0.8186, 0.0444], ["O", 0.3767, 0.27, 0.701], ["Al", 0.6192, 0.1069, 0.5087], ["O", 0.064, 0.9606, 0.2033], ["Al", 0.1984, 0.2871, 0.3995], ["Zr", 0.5102, 0.884, 0.9279], ["Al", 0.4209, 0.2837, 0.8569], ["Al", 0.5548, 0.8634, 0.6832], ["O", 0.4799, 0.0253, 0.4785], ["N", 0.9664, 0.7378, 0.5678], ["O", 0.7559, 0.35, 0.7042], ["O", 0.5139, 0.5695, 0.0818], ["Al", 0.3212, 0.1466, 0.0322], ["Al", 0.8446, 0.9509, 0.3412], ["O", 0.4577, 0.4259, 0.4801], ["N", 0.8482, 0.7632, 0.3573], ["O", 0.4227, 0.4467, 0.8971], ["N", 0.0767, 0.6578, 0.8282], ["O", 0.0292, 0.5043, 0.6636], ["Al", 0.7768, 0.2644, 0.3697], ["O", 0.6646, 0.095, 0.6504], ["Zr", 0.5887, 0.2476, 0.1261], ["Zr", 0.2931, 0.046, 0.728], ["O", 0.1181, 0.1669, 0.3248], ["Zr", 0.7785, 0.0441, 0.9891], ["Al", 0.333, 0.0612, 0.4386], ["N", 0.562, 0.7482, 0.7939], ["O", 0.9824, 0.2773, 0.7702], ["O", 0.7046, 0.8637, 0.9773], ["N", 0.7181, 0.9706, 0.4563], ["O", 0.8932, 0.155, 0.5885], ["O", 0.1879, 0.8757, 0.719], ["Al", 0.6306, 0.4205, 0.7922], ["Zr", 0.1121, 0.2516, 0.9019], ["O", 0.938, 0.9686, 0.6754], ["O", 0.8023, 0.9439, 0.1912], ["N", 0.4541, 0.8099, 0.0785], ["N", 0.5492, 0.8442, 0.2777], ["Zr", 0.472, 0.9728, 0.1931], ["Zr", 0.9377, 0.3501, 0.6162], ["Al", 0.7589, 0.6368, 0.2846], ["Zr", 0.429, 0.6079, 0.8142], ["O", 0.1077, 0.0989, 0.7867], ["Zr", 0.2317, 0.5745, 0.2627], ["O", 0.8558, 0.6942, 0.811], ["O", 0.6594, 0.5567, 0.874], ["O", 0.6959, 0.6791, 0.149], ["O", 0.7467, 0.6062, 0.6298], ["Al", 0.1508, 0.5181, 0.7662], ["Al", 0.6739, 0.5548, 0.0285], ["O", 0.3023, 0.1663, 0.8802], ["Al", 0.4019, 0.4089, 0.6321], ["O", 0.4112, 0.6244, 0.2951], ["O", 0.269, 0.4962, 0.1154], ["N", 0.5432, 0.4779, 0.6823], ["O", 0.3072, 0.9777, 0.3078], ["O", 0.08, 0.2739, 0.5133], ["N", 0.852, 0.3934, 0.4609], ["O", 0.7607, 0.2057, 0.0502], ["O", 0.2331, 0.4296, 0.3541], ["O", 0.9799, 0.2812, 0.0241], ["Al", 0.997, 0.7175, 0.4091], ["Al", 0.7979, 0.9998, 0.603], ["Al", 0.4988, 0.5174, 0.3565], ["Al", 0.7063, 0.6754, 0.7744], ["N", 0.3298, 0.7423, 0.8944], ["O", 0.3005, 0.5282, 0.694], ["Al", 0.1848, 0.7863, 0.8426], ["Zr", 0.6604, 0.4513, 0.5336], ["O", 0.17, 0.4096, 0.8639], ["Al", 0.4082, 0.4436, 0.0556], ["O", 0.8531, 0.5227, 0.2353], ["Al", 0.5642, 0.8927, 0.4249], ["O", 0.1486, 0.8669, 0.9779], ["O", 0.8777, 0.139, 0.3388], ["O", 0.9553, 0.0394, 0.0262], ["Al", 0.506, 0.7071, 0.1821], ["Zr", 0.0243, 0.1668, 0.1736], ["O", 0.5484, 0.7945, 0.5399], ["Al", 0.0215, 0.9058, 0.0652], ["O", 0.5139, 0.1482, 0.2642], ["N", 0.4293, 0.2759, 0.0396], ["Zr", 0.0767, 0.8958, 0.5767], ["O", 0.5829, 0.0502, 0.0455], ["O", 0.3424, 0.9929, 0.0547], ["O", 0.2323, 0.0281, 0.5558], ["O", 0.9835, 0.3385, 0.236], ["Al", 0.1758, 0.8879, 0.2759], ["O", 0.1734, 0.186, 0.0735], ["O", 0.1312, 0.8122, 0.4029], ["O", 0.9763, 0.9802, 0.4462], ["Al", 0.4877, 0.2766, 0.3744], ["Al", 0.9954, 0.1411, 0.4434], ["Al", 0.9712, 0.6558, 0.6994], ["O", 0.5038, 0.384, 0.2634], ["O", 0.6706, 0.4032, 0.0543], ["O", 0.338, 0.2193, 0.4247], ["Zr", 0.7416, 0.7412, 0.5176], ["O", 0.218, 0.7629, 0.1792], ["N", 0.6498, 0.5849, 0.4045], ["N", 0.6286, 0.2585, 0.4593], ["O", 0.8512, 0.5405, 0.0004], ["Al", 0.7059, 0.2019, 0.7566]]}, "run_times": ["r²SCAN and HSE06 on the channel's crystal in our DFT code (8 atoms): 44 s on 16 vCPUs (Intel Xeon).", "melt, quench and vibrations of the glass with PET-MAD, 6 runs (115 atoms): 2,243 to 3,361 s each on 4 vCPUs (AMD EPYC).", "r²SCAN relaxation of the glass in our DFT code, 6 runs (115 atoms): 124 to 427 s each on 16 vCPUs (AMD EPYC).", "levels of the glass in our DFT code, once with HSE06 and twice with dielectric-dependent PBE0, 6 runs (115 atoms): 169 to 324 s each on 16 vCPUs (AMD EPYC, Intel Xeon).", "melt and quench of the insulator on the channel with PET-MAD, 10 runs (245 atoms): 569 to 1,751 s each on 16 vCPUs (AMD EPYC, Intel Xeon).", "r²SCAN relaxation of the stack in our DFT code, 10 runs (245 atoms): 228 to 1,145 s each on 16 vCPUs (AMD EPYC, Intel Xeon)."]}